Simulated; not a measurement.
{"material": "amorphous Si₉₅Al₅ oxynitride with 52% N", "nominal_atomic_percent": {"Al": 1.95, "N": 31.75, "O": 29.3, "Si": 37.0}, "how_its_cells_were_made": "The learned potential PET-MAD-S 1.6 cooled 6 melts of about 100 atoms (starting temperature 3600 to 4400 K) at 80 to 96 K/ps, with its pressure corrected to DFT's, to 45% of their starting temperature, and then to 300 K in a few ps. VASP, in r²SCAN+rVV10 without spin, then relaxed each glass's atoms and volume at 0 K. Springs kept the hot anions from pairing. So fast a quench leaves more disorder than a real glass has, and the composition may really crystallise or unmix.", "cell": "Number 2 of 6. One cell's values scatter about the glass's.", "atoms_in_the_cell": {"Al": 2, "N": 32, "O": 29, "Si": 37}, "structure": {"method": "A learned potential's quench, last relaxed in r²SCAN+rVV10 by our DFT code.", "cubic_cell_side_angstrom": 10.579, "positions_angstrom": {"Al": [[7.38, 6.6, 8.11], [5.15, 5.89, 4.37]], "N": [[2.45, 1.98, 6.31], [0.94, 6.08, 4.45], [6.77, 8.08, 9.1], [1.29, 0.59, 3.87], [6.17, 0.66, 3.96], [0.83, 3.18, 4.45], [6.29, 7.34, 4.27], [5.01, 1.94, 9.99], [10.4, 7.79, 2.03], [0.61, 8.71, 9.63], [9.14, 1.77, 4.28], [10.36, 3.69, 9.93], [8.82, 8.76, 4.72], [7.46, 1.54, 0.64], [6.64, 9.36, 6.36], [6.61, 0.19, 8.72], [1.78, 6.79, 0.07], [4.55, 9.55, 10.39], [9.05, 9.54, 7.78], [9.41, 10.43, 2.52], [3.7, 0.67, 8.42], [2.31, 8.52, 4.5], [8.51, 2.11, 8.49], [0.9, 4.59, 1.89], [9.01, 10.5, 10.25], [7.99, 8.13, 2.15], [7.02, 1.64, 6.0], [3.79, 10.38, 2.67], [6.23, 4.09, 0.92], [2.42, 7.3, 7.47], [1.95, 9.31, 1.58], [10.34, 1.86, 1.59]], "O": [[0.25, 2.97, 7.43], [8.35, 5.28, 8.63], [4.44, 0.18, 5.89], [2.76, 6.56, 2.5], [5.13, 6.45, 10.4], [5.29, 5.89, 2.54], [7.13, 3.24, 3.37], [2.47, 3.02, 8.87], [2.09, 9.98, 6.75], [3.55, 2.12, 3.97], [8.26, 7.4, 6.62], [0.35, 0.9, 8.9], [1.86, 4.67, 6.71], [2.73, 1.01, 0.31], [4.12, 4.97, 7.49], [7.72, 5.86, 2.27], [8.87, 3.92, 1.41], [0.33, 8.2, 6.41], [0.24, 6.09, 8.57], [5.71, 8.11, 1.47], [9.35, 6.21, 0.17], [3.52, 6.26, 5.14], [3.49, 4.7, 0.87], [5.08, 2.03, 2.0], [6.4, 3.6, 7.63], [8.71, 3.6, 6.19], [6.2, 6.18, 6.96], [9.48, 4.53, 3.92], [5.46, 4.43, 5.23]], "Si": [[7.4, 1.86, 4.29], [1.33, 7.22, 8.98], [1.89, 8.49, 6.23], [7.29, 8.12, 5.34], [6.57, 7.29, 2.58], [7.68, 2.73, 7.12], [6.05, 0.26, 5.67], [4.66, 1.13, 3.24], [3.34, 10.19, 0.99], [7.27, 9.36, 8.02], [5.96, 2.4, 0.73], [5.0, 5.28, 0.97], [10.38, 3.49, 1.07], [9.0, 6.9, 1.56], [9.71, 5.26, 9.45], [1.85, 3.18, 7.34], [2.96, 5.83, 6.74], [10.18, 2.38, 8.77], [7.49, 4.2, 2.1], [9.69, 3.25, 4.92], [9.41, 8.63, 6.35], [2.17, 5.61, 1.27], [5.57, 8.08, 10.42], [3.32, 1.86, 9.6], [10.35, 1.12, 3.2], [5.06, 0.29, 9.35], [2.06, 2.0, 4.62], [3.2, 0.56, 6.86], [10.16, 10.0, 9.09], [0.53, 4.74, 3.64], [0.97, 8.21, 0.77], [5.58, 4.72, 6.82], [2.26, 9.8, 3.26], [7.81, 1.01, 9.6], [2.26, 6.87, 4.01], [9.02, 0.77, 1.14], [9.23, 8.85, 3.02]]}}, "density": {"method": "The volume that VASP's r²SCAN+rVV10 gave after the learned potential's quench.", "known_error": "It was 4% from the measured density (root mean square) in 45 oxide glasses and dense films.", "g_per_cm3": 2.81}, "thermal_conductivity": {"method": "Calculated by the harmonic theory of Allen and Feldman, in r²SCAN+rVV10 without spin, by our plane-wave PAW DFT code. That relaxed the cell's atoms again at its volume, to 0.003 eV/Å, and found its force constants by perturbation theory, at 500 eV and Γ. They were interpolated to 4×4×4 wavevectors, with the long-ranged forces of the Born charges. A mode's diffusivity sums its couplings to the others by the heat flux, and we gave that sum's delta function a Gaussian's standard deviation of 1.7 meV, which is four spacings of the lower half of the modes. The modes have Bose–Einstein statistics, and the structure is frozen at every temperature. Anharmonicity, the long free paths of sound waves, any electrons' heat and a film's interfaces are left out.", "known_error": "It usually reads low, and it failed its check on films. For about 55 bulk oxide glasses at room temperature, it gave a median 0.8 of the measured value, and 0.65 to 1.1 for eight in ten. About a quarter of those were measured as diffusivities, which we multiplied by our own heat capacities. For 19 oxide and nitride films the median was 0.8 too, but that range was 0.5 to 1.6, and it predicted the changes between one laboratory's films no better than assuming none. In–Zn and In–Ga–Zn oxides read 0.45 to 0.75, and no oxide of Hf or Zr could be checked. Other temperatures are nearly unchecked, and the cold values can be much lower still, as Si₃N₄'s was at 100 K.", "cautions": ["Some of these results are doubtful; see the notes after them."], "at_300_k_w_per_m_k": 1.21, "along_x_y_and_z_at_300_k_w_per_m_k": [1.2, 1.17, 1.28], "by_temperature_w_per_m_k": {"100 K": 0.466, "150 K": 0.736, "200 K": 0.942, "250 K": 1.1, "300 K": 1.21, "400 K": 1.38, "500 K": 1.47, "600 K": 1.54}, "notes_on_the_results": {"cautions": ["In this cell, halving or doubling the Gaussian changes the value at 100 K by 11%."]}}, "dielectric_response": {"method": "Perturbation theory in r²SCAN+rVV10 by our DFT code, on a shifted 2×2×2 mesh, with the ions' part from the harmonic modes at Γ. One soft mode can dominate that part in a cell.", "known_error": "These weren't themselves checked against measurements. In 356 oxide cells both constants were a median 2% above those of a method in VASP, whose static constant erred by about 25% against measured oxides. That one was 1.6 to 1.8 times too high for five of nine films with much La or Zr, and only 0.4 to 0.6 of the four highest measured constants, those of Nb₂O₅, SrTa₂O₆, LaLuO₃ and a bismuth borate.", "electronic_dielectric_constant": 3.22, "static_dielectric_constant": 6.3, "mean_born_charges_e": {"Al": 2.83, "N": -2.22, "O": -1.86, "Si": 3.23}}, "run_times": ["r²SCAN+rVV10 relaxation, perturbation theory with a field and Allen–Feldman sums in our DFT code (100 atoms): 419 s on 16 vCPUs (AMD EPYC)."]}